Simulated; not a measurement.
{"formula": "HfPd8In2", "space_group": "C2/m", "property": "Bader charges", "method": {"name": "r²SCAN, with Bader's analysis of the density", "program": "our DFT code", "known_error": "In our tests on over 100 crystals, our DFT code's and VASP's mean charges of an element differed by 0.01 e in the median, and by about 0.3 e at most, in perchlorates, where our DFT code's match a calculation with all the electrons."}, "notes": ["Sites are numbered by element in the order of the structure's list, and are given only where an element's atoms differ by 0.05 e or more.", "A Bader charge is not an oxidation state: in a salt it's usually smaller, and in an alloy it also counts how the atoms share the space.", "Our own script averages the atoms' charges, and gives any maximum of the density on a bond between two like atoms of a non-metal or metalloid to those atoms.", "Electrons between the atoms, as in an electride, count as an atom's unless the density has a maximum there.", "The values leave out spin–orbit coupling."], "values": {"mean_charges_e": {"Hf": 1.87, "Pd": -0.41, "In": 0.72}, "charges_of_unlike_sites_e": {"Pd1": -0.4, "Pd2": -0.4, "Pd3": -0.48, "Pd4": -0.38}, "mean_basin_volumes_Å3": {"Hf": 12.4, "Pd": 16.8, "In": 15.3}}, "structure": {"cell": {"a": 14.269, "b": 4.089, "c": 6.391, "beta": 107.42}, "sites": [["Hf", "2a", 0, 0, 0], ["Pd", "4i", 0.0938, 0, 0.45], ["Pd", "4i", 0.1777, 0, 0.9151], ["Pd", "4i", 0.3624, 0, 0.8188], ["Pd", "4i", 0.4608, 0, 0.2734], ["In", "4i", 0.2815, 0, 0.3464]], "relaxed_in": "r²SCAN", "starting_structure": "a calculated one from the Alexandria database"}, "ground_state": {"method": "r²SCAN", "program": "our DFT code", "energy_above_hull_meV_per_atom": 87, "magnetic_order": "none"}, "run_times": {"this_property": ["Our DFT code, r²SCAN single point with Bader charges (11 atoms, 540 k-points): 25 s on 16 vCPUs (Intel Xeon)."]}}